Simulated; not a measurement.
{"formula": "CaCoFeF6", "space_group": "P4_2nm", "property": "magnetic ordering temperature, exchange couplings and magnons", "method": {"name": "r²SCAN+U (U = 2.3 eV on Co and 2.5 eV on Fe) fit to collinear orders' energies, with a classical Monte Carlo", "program": "The DFT code and UppASD 6.0.2", "known_error": "On oxides and fluorides with a U it was mostly too low, and came within a quarter of the measured ordering temperature for 7 of 9 in our first test but only 1 of 11 in a second, where it gave 0.1 to 2 times the measured one, and it was far too high for a ferromagnetic iodide."}, "notes": ["The couplings are from the energies of collinear orders, with the relaxed crystal held. 12 runs were made, in cells of up to 36 atoms. The k-meshes have 32 to 75 points.", "In a ferrimagnet the Curie–Weiss temperature describes only the susceptibility far above the transition, and says little about the transition itself.", "The Curie–Weiss temperature is much rougher than an ordering temperature, and can have the wrong sign where couplings compete.", "A coupling's neighbours are the number of such pairs that an atom of its first site has, on average.", "With a U the couplings and magnons may still be too strong. Classical spins order too low, which can hide that in the temperature.", "The remaining notes are on the crystal's structure and ground state.", "In our tests on five chlorides and bromides, the gap in r²SCAN with a U was up to 1.5 eV too narrow. We have tested no fluoride, whose gap may be several eV too narrow.", "r²SCAN+U can choose the wrong magnetic order, or give one to a crystal that really has none."], "structure": {"cell": {"a": 4.874, "c": 9.98}, "sites": [["Ca", "2a", 0, 0, 0], ["Co", "2a", 0, 0, 0.3327], ["Fe", "2a", 0, 0, 0.6671], ["F", "4c", 0.1811, 0.1811, 0.4968], ["F", "4c", 0.2054, 0.2054, 0.1775], ["F", "4c", 0.2071, 0.2071, 0.8261]], "relaxed_in": "r²SCAN+U (U = 2.3 eV on Co and 2.5 eV on Fe)", "starting_structure": "a calculated one from the Alexandria database"}, "values": {"curie_temperature_K": 31, "mean_field_temperature_K": 50, "curie_weiss_temperature_K": -47, "model_keeps_the_order": true, "magnon_bandwidth_meV": 8.6, "spin_wave_stiffness_meV_Å2": 97, "exchange_stiffness_pJ_per_m": 0.33, "mean_spins_with_what_they_induce_μB": {"Co": 3.0, "Fe": 4.0}, "chief_couplings": [{"pair": "Co–Fe", "distance_Å": 3.34, "neighbours": 1, "spins": "opposed", "J_meV": -0.93}, {"pair": "Co–Fe", "distance_Å": 3.82, "neighbours": 2, "spins": "opposed", "J_meV": -4.02}, {"pair": "Co–Fe", "distance_Å": 3.82, "neighbours": 2, "spins": "opposed", "J_meV": -1.89}, {"pair": "Co–Fe", "distance_Å": 5.91, "neighbours": 4, "spins": "opposed", "J_meV": -0.01}, {"pair": "Co–Co", "distance_Å": 6.06, "neighbours": 4, "spins": "parallel", "J_meV": 0.03}]}, "ground_state": {"method": "r²SCAN+U", "program": "dft", "energy_above_hull_meV_per_atom": 41, "magnetic_order": "ferrimagnetic"}, "notes_on_the_results": {"notes": ["They are fitted to E = −Σ J e·e over pairs of unit vectors, so a positive J favours parallel spins. There are 7 couplings, out to 6.1 Å, which take in those of longer bonds. Of the couplings, 2 are too small to tell from none, and taken as none. The fit has no separate term for 3 bonds within that reach, the shortest at 6.06 Å, so their couplings are either missing or taken in by others. The fit misses the energies by 0.02 meV per spin, where those energies span 13 meV per spin.", "All of one atom's couplings add up to: Co +12.9, Fe +12.8 meV. In such a sum each counts as positive where it favours this order. In the model, parallel spins lie 13 meV per spin above this order, with the structure held.", "In the model this order is stable against every small turn, so no spiral, canting or other order lies lower.", "The magnons are from linear spin-wave theory without anisotropy. Their stiffness is the geometric mean of three principal values that run from 47 to 140 meV Å².", "With the same couplings, quantum spins that all had one S would have mean-field and Curie–Weiss temperatures (S + 1)/S times as large as these classical ones. But the model's moments differ in size, and if the real spins do too, no such factor holds."]}, "run_times": {"this_property": ["r²SCAN+U single point, 11 runs (spin-polarised): from 23 s (18 atoms, 75 k-points) to 72 s (36 atoms, 32 k-points) on 4 vCPUs (AMD EPYC), summing to 8.4 min.", "r²SCAN+U single point (36 atoms, 32 k-points, spin-polarised): 37 s on 16 vCPUs (AMD EPYC).", "UppASD, classical Heisenberg Monte Carlo temperature scan with the model's ground state and spin waves (4 spins and 22 couplings per cell, supercells of some thousands of spins): 45 s on 16 vCPUs (AMD EPYC).", "Together these used 56 vCPU-minutes."]}}